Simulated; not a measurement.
{"series": "Crystals in P6_3/mmc with 2 C, 4 Ti and 2 X in the primitive cell: Hall coefficients", "what_changes": "the element X, and at times its site or the structure's type", "about": "These values are gathered from the members' own records, and the series may have further members that aren't given here. A pair of members is compared in the methods that have both. The methods disagree on it if two put it in opposite orders, each by more than any stated margin, and it's otherwise too close to tell if one is within that margin. Signs are counted likewise. A percentage is null where the mean size is within the margin. Agreement between methods doesn't show that they're right.", "quantities": [{"quantity": "the mean weak-field Hall coefficient at 295 K, for equal mean free paths, in 1e-10 m³/C", "methods_and_checks": ["Plane-wave PAW DFT, on perfect crystals at zero pressure, some of which may really be disordered, or stable only at another pressure or temperature. The main method is r²SCAN. Every method takes the main one's 0 K lattice. The transport is semiclassical, and the scattering isn't calculated: all states are assumed to have equal paths. The mean is a third of the Hall tensor's trace, and is negative for electrons. Our Hall coefficients missed their lab check, which was fixed beforehand for equal paths. In 15 nonmagnetic compounds at room temperature, two of them silicides and none an aluminide, the main method's differed from the measured ones by a median 59%, with one sign wrong, and 5 of 14 elements' signs were wrong too. For equal times the compounds' differed by 57%, with no sign wrong. With the phonons' own scattering they differed by 39%, with no sign wrong, in the 14 that gave a value. Most of the measurements are of films or were read off figures, and three doubtful ones were left out. Other studies of three of our worst misses, which we looked for only afterwards, differ from those used by up to tenfold and lie nearer to ours, so these figures may overstate our errors up to twofold."], "members": [{"member": "Ti2AlC (P6_3/mmc)", "note": "In HSE06 the program warned of a possible lower state, with a gap or unpaired spins, though true metals can get that warning too. None was searched for. In r²SCAN its bands' parts of the mean Hall coefficient for equal paths nearly cancel, so unequal scattering could change even its sign. In r²SCAN its ρλ differs 4.2-fold between directions, so a polycrystal's Hall coefficient can lie far from this mean.", "r²SCAN": -1.13, "PBEsol": -0.453, "LAK": -1.36, "HSE06": -1.44}, {"member": "Ti2CS (P6_3/mmc)", "r²SCAN": -16.2, "PBEsol": -16.2, "LAK": -16.4, "HSE06": -17.8}, {"member": "Ti2GaC (P6_3/mmc)", "note": "In HSE06 the program warned of a possible lower state, with a gap or unpaired spins, though true metals can get that warning too. None was searched for. The mean Hall coefficient's sign depends on the scattering: r²SCAN's for equal paths is the opposite of that for equal times, and so may be wrong. In r²SCAN its bands' parts of the mean Hall coefficient for equal paths nearly cancel, so unequal scattering could change even its sign. In r²SCAN its ρλ differs 4.2-fold between directions, so a polycrystal's Hall coefficient can lie far from this mean.", "r²SCAN": 0.925, "PBEsol": 1.97, "LAK": 0.439, "HSE06": 0.756, "r²SCAN with spin–orbit coupling": 0.897}, {"member": "Ti2GeC (P6_3/mmc)", "note": "For a field along at least one axis, the Hall coefficient's sign depends on the scattering.", "r²SCAN": -1.75, "PBEsol": -1.79, "LAK": -1.68, "HSE06": -1.73, "r²SCAN with spin–orbit coupling": -1.75}, {"member": "Ti2CdC (P6_3/mmc)", "note": "In HSE06 the program warned of a possible lower state, with a gap or unpaired spins, though true metals can get that warning too. None was searched for. For a field along at least one axis, the Hall coefficient's sign depends on the scattering. In r²SCAN its ρλ differs 5.5-fold between directions, so a polycrystal's Hall coefficient can lie far from this mean.", "r²SCAN": 4.35, "PBEsol": 3.33, "LAK": 4.17, "HSE06": 5.01, "r²SCAN with spin–orbit coupling": 4.46}, {"member": "Ti2InC (P6_3/mmc)", "note": "In HSE06 the program warned of a possible lower state, with a gap or unpaired spins, though true metals can get that warning too. None was searched for. The mean Hall coefficient's sign depends on the scattering: r²SCAN's for equal paths is the opposite of that for equal times and the phonons' own scattering in r²SCAN, and so may be wrong. In r²SCAN its bands' parts of the mean Hall coefficient for equal paths nearly cancel, so unequal scattering could change even its sign. In r²SCAN its ρλ differs 5.3-fold between directions, so a polycrystal's Hall coefficient can lie far from this mean.", "r²SCAN": 0.156, "PBEsol": 1.01, "LAK": -0.774, "HSE06": -0.465, "r²SCAN with spin–orbit coupling": -0.025}, {"member": "Ti2SnC (P6_3/mmc)", "note": "In r²SCAN its ρλ differs 2.6-fold between directions, so a polycrystal's Hall coefficient can lie far from this mean.", "r²SCAN": -1.51, "PBEsol": -1.66, "LAK": -1.36, "HSE06": -1.43, "r²SCAN with spin–orbit coupling": -1.52}, {"member": "Ti2TlC (P6_3/mmc)", "note": "In HSE06 the program warned of a possible lower state, with a gap or unpaired spins, though true metals can get that warning too. None was searched for. In r²SCAN its ρλ differs 4.7-fold between directions, so a polycrystal's Hall coefficient can lie far from this mean.", "r²SCAN": 3.33, "PBEsol": 3.54, "LAK": 3.27, "HSE06": 2.3, "r²SCAN with spin–orbit coupling": 3.53}, {"member": "Ti2PbC (P6_3/mmc)", "note": "In r²SCAN its ρλ differs 3.7-fold between directions, so a polycrystal's Hall coefficient can lie far from this mean.", "r²SCAN": -2.5, "PBEsol": -2.64, "LAK": -2.32, "HSE06": -2.34, "r²SCAN with spin–orbit coupling": -3.92}], "agreement": {"margin": 0.05, "all methods": {"on_each_member's_sign": {"agree": 8, "disagree": 1}, "on_each_pair's_order": {"agree": 34, "disagree": 1, "too_close_to_tell": 1}}, "PBEsol against r²SCAN": {"on_each_member's_sign": {"agree": 9, "disagree": 0}, "on_each_pair's_order": {"agree": 35, "disagree": 1}, "mean_difference": 0.16, "mean_absolute_difference_as_percent_of_the_mean_size": 13.0, "mean_absolute_difference_in_changes_between_members_as_percent_of_their_mean_size": 12.3}, "LAK against r²SCAN": {"on_each_member's_sign": {"agree": 8, "disagree": 1}, "on_each_pair's_order": {"agree": 35, "disagree": 0, "too_close_to_tell": 1}, "mean_difference": -0.187, "mean_absolute_difference_as_percent_of_the_mean_size": 7.8, "mean_absolute_difference_in_changes_between_members_as_percent_of_their_mean_size": 6.6}, "HSE06 against r²SCAN": {"on_each_member's_sign": {"agree": 8, "disagree": 1}, "on_each_pair's_order": {"agree": 35, "disagree": 0, "too_close_to_tell": 1}, "mean_difference": -0.312, "mean_absolute_difference_as_percent_of_the_mean_size": 14.6, "mean_absolute_difference_in_changes_between_members_as_percent_of_their_mean_size": 13.4}, "r²SCAN with spin–orbit coupling against r²SCAN": {"on_each_member's_sign": {"agree": 6, "disagree": 0, "too_close_to_tell": 1}, "on_each_pair's_order": {"agree": 21, "disagree": 0}, "mean_difference": -0.19, "mean_absolute_difference_as_percent_of_the_mean_size": 13.4, "mean_absolute_difference_in_changes_between_members_as_percent_of_their_mean_size": 16.5}}}, {"quantity": "the mean weak-field Hall coefficient at 295 K, for equal relaxation times, in 1e-10 m³/C", "methods_and_checks": ["Plane-wave PAW DFT, on perfect crystals at zero pressure, some of which may really be disordered, or stable only at another pressure or temperature. The main method is r²SCAN. Every method takes the main one's 0 K lattice. The transport is semiclassical, and the scattering isn't calculated: all states are assumed to have equal times. The mean is a third of the Hall tensor's trace, and is negative for electrons. Our Hall coefficients missed their lab check, which was fixed beforehand for equal paths. In 15 nonmagnetic compounds at room temperature, two of them silicides and none an aluminide, the main method's differed from the measured ones by a median 59%, with one sign wrong, and 5 of 14 elements' signs were wrong too. For equal times the compounds' differed by 57%, with no sign wrong. With the phonons' own scattering they differed by 39%, with no sign wrong, in the 14 that gave a value. Most of the measurements are of films or were read off figures, and three doubtful ones were left out. Other studies of three of our worst misses, which we looked for only afterwards, differ from those used by up to tenfold and lie nearer to ours, so these figures may overstate our errors up to twofold."], "members": [{"member": "Ti2AlC (P6_3/mmc)", "note": "In HSE06 the program warned of a possible lower state, with a gap or unpaired spins, though true metals can get that warning too. None was searched for. In r²SCAN its bands' parts of the mean Hall coefficient for equal paths nearly cancel, so unequal scattering could change even its sign. In r²SCAN its ρλ differs 4.2-fold between directions, so a polycrystal's Hall coefficient can lie far from this mean.", "r²SCAN": -4.04, "PBEsol": -3.67, "LAK": -4.04, "HSE06": -3.97}, {"member": "Ti2CS (P6_3/mmc)", "r²SCAN": -16.1, "PBEsol": -17.9, "LAK": -15.3, "HSE06": -16.1}, {"member": "Ti2GaC (P6_3/mmc)", "note": "In HSE06 the program warned of a possible lower state, with a gap or unpaired spins, though true metals can get that warning too. None was searched for. The mean Hall coefficient's sign depends on the scattering: r²SCAN's for equal paths is the opposite of that for equal times, and so may be wrong. In r²SCAN its bands' parts of the mean Hall coefficient for equal paths nearly cancel, so unequal scattering could change even its sign. In r²SCAN its ρλ differs 4.2-fold between directions, so a polycrystal's Hall coefficient can lie far from this mean.", "r²SCAN": -2.05, "PBEsol": -1.39, "LAK": -2.48, "HSE06": -2.75, "r²SCAN with spin–orbit coupling": -2.03}, {"member": "Ti2GeC (P6_3/mmc)", "note": "For a field along at least one axis, the Hall coefficient's sign depends on the scattering.", "r²SCAN": -2.88, "PBEsol": -2.95, "LAK": -2.8, "HSE06": -2.6, "r²SCAN with spin–orbit coupling": -3.0}, {"member": "Ti2CdC (P6_3/mmc)", "note": "In HSE06 the program warned of a possible lower state, with a gap or unpaired spins, though true metals can get that warning too. None was searched for. For a field along at least one axis, the Hall coefficient's sign depends on the scattering. In r²SCAN its ρλ differs 5.5-fold between directions, so a polycrystal's Hall coefficient can lie far from this mean.", "r²SCAN": 4.26, "PBEsol": 3.52, "LAK": 4.25, "HSE06": 4.59, "r²SCAN with spin–orbit coupling": 4.56}, {"member": "Ti2InC (P6_3/mmc)", "note": "In HSE06 the program warned of a possible lower state, with a gap or unpaired spins, though true metals can get that warning too. None was searched for. The mean Hall coefficient's sign depends on the scattering: r²SCAN's for equal paths is the opposite of that for equal times and the phonons' own scattering in r²SCAN, and so may be wrong. In r²SCAN its bands' parts of the mean Hall coefficient for equal paths nearly cancel, so unequal scattering could change even its sign. In r²SCAN its ρλ differs 5.3-fold between directions, so a polycrystal's Hall coefficient can lie far from this mean.", "r²SCAN": -4.71, "PBEsol": -3.32, "LAK": -5.51, "HSE06": -4.59, "r²SCAN with spin–orbit coupling": -5.0}, {"member": "Ti2SnC (P6_3/mmc)", "note": "In r²SCAN its ρλ differs 2.6-fold between directions, so a polycrystal's Hall coefficient can lie far from this mean.", "r²SCAN": -3.09, "PBEsol": -3.28, "LAK": -2.91, "HSE06": -2.77, "r²SCAN with spin–orbit coupling": -2.94}, {"member": "Ti2TlC (P6_3/mmc)", "note": "In HSE06 the program warned of a possible lower state, with a gap or unpaired spins, though true metals can get that warning too. None was searched for. In r²SCAN its ρλ differs 4.7-fold between directions, so a polycrystal's Hall coefficient can lie far from this mean.", "r²SCAN": 0.99, "PBEsol": 1.59, "LAK": 0.919, "HSE06": -0.207, "r²SCAN with spin–orbit coupling": 1.67}, {"member": "Ti2PbC (P6_3/mmc)", "note": "In r²SCAN its ρλ differs 3.7-fold between directions, so a polycrystal's Hall coefficient can lie far from this mean.", "r²SCAN": -4.24, "PBEsol": -4.43, "LAK": -4.1, "HSE06": -3.77, "r²SCAN with spin–orbit coupling": -5.39}], "agreement": {"margin": 0.05, "all methods": {"on_each_member's_sign": {"agree": 8, "disagree": 1}, "on_each_pair's_order": {"agree": 29, "disagree": 5, "too_close_to_tell": 2}}, "PBEsol against r²SCAN": {"on_each_member's_sign": {"agree": 9, "disagree": 0}, "on_each_pair's_order": {"agree": 33, "disagree": 2, "too_close_to_tell": 1}, "mean_difference": 0.00333, "mean_absolute_difference_as_percent_of_the_mean_size": 14.2, "mean_absolute_difference_in_changes_between_members_as_percent_of_their_mean_size": 18.4}, "LAK against r²SCAN": {"on_each_member's_sign": {"agree": 9, "disagree": 0}, "on_each_pair's_order": {"agree": 36, "disagree": 0}, "mean_difference": -0.0123, "mean_absolute_difference_as_percent_of_the_mean_size": 5.9, "mean_absolute_difference_in_changes_between_members_as_percent_of_their_mean_size": 8.4}, "HSE06 against r²SCAN": {"on_each_member's_sign": {"agree": 8, "disagree": 1}, "on_each_pair's_order": {"agree": 33, "disagree": 2, "too_close_to_tell": 1}, "mean_difference": -0.0341, "mean_absolute_difference_as_percent_of_the_mean_size": 8.2, "mean_absolute_difference_in_changes_between_members_as_percent_of_their_mean_size": 10.2}, "r²SCAN with spin–orbit coupling against r²SCAN": {"on_each_member's_sign": {"agree": 7, "disagree": 0}, "on_each_pair's_order": {"agree": 19, "disagree": 2}, "mean_difference": -0.0586, "mean_absolute_difference_as_percent_of_the_mean_size": 12.2, "mean_absolute_difference_in_changes_between_members_as_percent_of_their_mean_size": 18.1}}}, {"quantity": "the mean weak-field Hall coefficient at 295 K, for the phonons' own scattering, in 1e-10 m³/C", "methods_and_checks": ["Plane-wave PAW DFT, on perfect crystals at zero pressure, some of which may really be disordered, or stable only at another pressure or temperature. The main method is r²SCAN. The linearised Boltzmann equation was solved at 295 K, at each functional's own 0 K lattice and without spin–orbit coupling, with harmonic phonons and their couplings from density-functional perturbation theory. It leaves out thermal expansion, anharmonicity, defects and all other scattering. The mean is a third of the Hall tensor's trace, and is negative for electrons. Our Hall coefficients missed their lab check, which was fixed beforehand for equal paths. In 15 nonmagnetic compounds at room temperature, two of them silicides and none an aluminide, the main method's differed from the measured ones by a median 59%, with one sign wrong, and 5 of 14 elements' signs were wrong too. For equal times the compounds' differed by 57%, with no sign wrong. With the phonons' own scattering they differed by 39%, with no sign wrong, in the 14 that gave a value. Most of the measurements are of films or were read off figures, and three doubtful ones were left out. Other studies of three of our worst misses, which we looked for only afterwards, differ from those used by up to tenfold and lie nearer to ours, so these figures may overstate our errors up to twofold."], "members": [{"member": "Ti2AlC (P6_3/mmc)", "note": "In HSE06 the program warned of a possible lower state, with a gap or unpaired spins, though true metals can get that warning too. None was searched for. In r²SCAN its ρλ differs 4.2-fold between directions, so a polycrystal's Hall coefficient can lie far from this mean.", "r²SCAN": -2.2}, {"member": "Ti2GaC (P6_3/mmc)", "note": "In HSE06 the program warned of a possible lower state, with a gap or unpaired spins, though true metals can get that warning too. None was searched for. In r²SCAN its ρλ differs 4.2-fold between directions, so a polycrystal's Hall coefficient can lie far from this mean.", "r²SCAN": 1.18}, {"member": "Ti2GeC (P6_3/mmc)", "r²SCAN": -1.1}, {"member": "Ti2InC (P6_3/mmc)", "note": "In HSE06 the program warned of a possible lower state, with a gap or unpaired spins, though true metals can get that warning too. None was searched for. In r²SCAN its ρλ differs 5.3-fold between directions, so a polycrystal's Hall coefficient can lie far from this mean.", "r²SCAN": -1.28}, {"member": "Ti2SnC (P6_3/mmc)", "note": "In r²SCAN its ρλ differs 2.6-fold between directions, so a polycrystal's Hall coefficient can lie far from this mean.", "r²SCAN": -2.19}]}, {"quantity": "the transverse magnetoresistance at 295 K, in 10 T and for a path of 10 nm, in %", "methods_and_checks": ["Plane-wave PAW DFT, on perfect crystals at zero pressure, some of which may really be disordered, or stable only at another pressure or temperature. The main method is r²SCAN. Every method takes the main one's 0 K lattice. The transport is semiclassical, and the scattering isn't calculated: all states are assumed to have equal paths. It's a mean over three axes at right angles, and has no lab check."], "members": [{"member": "Ti2AlC (P6_3/mmc)", "note": "In HSE06 the program warned of a possible lower state, with a gap or unpaired spins, though true metals can get that warning too. None was searched for.", "r²SCAN": 1.1, "PBEsol": 1.1, "LAK": 1.1, "HSE06": 1.0}, {"member": "Ti2CS (P6_3/mmc)", "r²SCAN": 4.7, "PBEsol": 4.6, "LAK": 4.6, "HSE06": 5.0}, {"member": "Ti2GaC (P6_3/mmc)", "note": "In HSE06 the program warned of a possible lower state, with a gap or unpaired spins, though true metals can get that warning too. None was searched for.", "r²SCAN": 2.1, "PBEsol": 1.8, "LAK": 2.0, "HSE06": 1.6, "r²SCAN with spin–orbit coupling": 2.6}, {"member": "Ti2GeC (P6_3/mmc)", "r²SCAN": 0.81, "PBEsol": 0.94, "LAK": 0.78, "HSE06": 0.73, "r²SCAN with spin–orbit coupling": 3.3}, {"member": "Ti2CdC (P6_3/mmc)", "note": "In HSE06 the program warned of a possible lower state, with a gap or unpaired spins, though true metals can get that warning too. None was searched for.", "r²SCAN": 1.1, "PBEsol": 1.6, "LAK": 1.1, "HSE06": 0.9, "r²SCAN with spin–orbit coupling": 2.8}, {"member": "Ti2InC (P6_3/mmc)", "note": "In HSE06 the program warned of a possible lower state, with a gap or unpaired spins, though true metals can get that warning too. None was searched for.", "r²SCAN": 0.9, "PBEsol": 0.82, "LAK": 0.91, "HSE06": 0.85, "r²SCAN with spin–orbit coupling": 1.6}, {"member": "Ti2SnC (P6_3/mmc)", "r²SCAN": 0.54, "PBEsol": 0.54, "LAK": 0.53, "HSE06": 0.52, "r²SCAN with spin–orbit coupling": 1.6}, {"member": "Ti2TlC (P6_3/mmc)", "note": "In HSE06 the program warned of a possible lower state, with a gap or unpaired spins, though true metals can get that warning too. None was searched for.", "r²SCAN": 1.3, "PBEsol": 1.1, "LAK": 1.2, "HSE06": 1.0, "r²SCAN with spin–orbit coupling": 2.1}, {"member": "Ti2PbC (P6_3/mmc)", "r²SCAN": 1.1, "PBEsol": 1.1, "LAK": 1.2, "HSE06": 1.1, "r²SCAN with spin–orbit coupling": 3.0}], "agreement": {"margin": 0.01, "all methods": {"on_each_member's_sign": {"agree": 9, "disagree": 0}, "on_each_pair's_order": {"agree": 22, "disagree": 11, "too_close_to_tell": 3}}, "PBEsol against r²SCAN": {"on_each_member's_sign": {"agree": 9, "disagree": 0}, "on_each_pair's_order": {"agree": 29, "disagree": 2, "too_close_to_tell": 5}, "mean_difference": -0.00556, "mean_absolute_difference_as_percent_of_the_mean_size": 9.6, "mean_absolute_difference_in_changes_between_members_as_percent_of_their_mean_size": 21.0}, "LAK against r²SCAN": {"on_each_member's_sign": {"agree": 9, "disagree": 0}, "on_each_pair's_order": {"agree": 32, "disagree": 0, "too_close_to_tell": 4}, "mean_difference": -0.0256, "mean_absolute_difference_as_percent_of_the_mean_size": 3.3, "mean_absolute_difference_in_changes_between_members_as_percent_of_their_mean_size": 6.4}, "HSE06 against r²SCAN": {"on_each_member's_sign": {"agree": 9, "disagree": 0}, "on_each_pair's_order": {"agree": 31, "disagree": 1, "too_close_to_tell": 4}, "mean_difference": -0.106, "mean_absolute_difference_as_percent_of_the_mean_size": 11.4, "mean_absolute_difference_in_changes_between_members_as_percent_of_their_mean_size": 21.2}, "r²SCAN with spin–orbit coupling against r²SCAN": {"on_each_member's_sign": {"agree": 7, "disagree": 0}, "on_each_pair's_order": {"agree": 10, "disagree": 9, "too_close_to_tell": 2}, "mean_difference": 1.31, "mean_absolute_difference_as_percent_of_the_mean_size": 116.6, "mean_absolute_difference_in_changes_between_members_as_percent_of_their_mean_size": 158.2}}}]}